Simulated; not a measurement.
{"series": "Exchange of X in SiX4 with H2O, in the gas", "what_changes": "the ligand X", "about": "These values are gathered from the members' own records, and the series may have further members that aren't given here. A pair of members is compared in the methods that have both. The methods disagree on it if two put it in opposite orders, each by more than any stated margin, and it's otherwise too close to tell if one is within that margin. Signs are counted likewise. A percentage is null where the mean size is within the margin. Agreement between methods doesn't show that they're right.", "quantities": [{"quantity": "the reaction's enthalpy at 298 K, in kJ/mol", "methods_and_checks": ["Single points, in Gaussian bases, on PBE0-D3(BJ) structures, with shared vibrational and spin–orbit terms. CCSD(T) is in a triple-zeta basis, with MP2's correction to quadruple zeta. A member may never have been made. The check that follows covers only the members that are marked as within it. On 30 measured exchange enthalpies (nearly all the mean, per ligand, of replacing all of a centre's halides, methyls or hydrides with HF or water), ωB97M-V is off by a mean of 5 kJ/mol (11%), and passes the marks that were set beforehand."], "members": [{"member": "SiH4 (X = H)", "note": "It's within the check.", "ωB97M-V": -68.2, "PBE0-D3(BJ)": -60.8, "r²SCAN-D4": -71.6, "ωB97M(2)": -67.7, "CCSD(T)": -69.5}, {"member": "SiMe4 (X = Me)", "note": "It's within the check.", "ωB97M-V": -102.2, "PBE0-D3(BJ)": -95.3, "r²SCAN-D4": -105.7, "ωB97M(2)": -102.9, "CCSD(T)": -103.1}, {"member": "SiEt4 (X = Et)", "note": "It's within the check.", "ωB97M-V": -102.1, "PBE0-D3(BJ)": -95.7, "r²SCAN-D4": -107.0, "ωB97M(2)": -103.0, "CCSD(T)": -102.4}, {"member": "Si(SiH3)4 (X = SiH3, silyl)", "ωB97M-V": -49.3, "PBE0-D3(BJ)": -28.6, "r²SCAN-D4": -42.5, "ωB97M(2)": -47.9, "CCSD(T)": -44.7}, {"member": "SiF4 (X = F)", "note": "It's within the check.", "ωB97M-V": 28.9, "PBE0-D3(BJ)": 27.2, "r²SCAN-D4": 31.1, "ωB97M(2)": 29.7, "CCSD(T)": 31.3}, {"member": "SiCl4 (X = Cl)", "note": "It's within the check.", "ωB97M-V": -20.3, "PBE0-D3(BJ)": -14.8, "r²SCAN-D4": -21.3, "ωB97M(2)": -21.2, "CCSD(T)": -22.4}, {"member": "SiBr4 (X = Br)", "note": "It's within the check.", "ωB97M-V": -23.7, "PBE0-D3(BJ)": -14.4, "r²SCAN-D4": -24.2, "ωB97M(2)": -21.4, "CCSD(T)": -23.9}, {"member": "SiI4 (X = I)", "note": "It's within the check.", "ωB97M-V": -26.9, "PBE0-D3(BJ)": -12.8, "r²SCAN-D4": -26.8, "ωB97M(2)": -22.2, "CCSD(T)": -24.0}, {"member": "Si(NCO)4 (X = NCO, isocyanato)", "ωB97M-V": -16.5, "PBE0-D3(BJ)": -11.9, "r²SCAN-D4": -17.6, "ωB97M(2)": -13.7, "CCSD(T)": -14.7}, {"member": "Si(NMe2)4 (X = NMe2, dimethylamido)", "ωB97M-V": -39.9, "PBE0-D3(BJ)": -38.4, "r²SCAN-D4": -44.9, "ωB97M(2)": -40.3, "CCSD(T)": -40.0}, {"member": "Si(NEtMe)4 (X = NEtMe, ethylmethylamido)", "ωB97M-V": -36.6, "PBE0-D3(BJ)": -36.3, "r²SCAN-D4": -43.6, "ωB97M(2)": -38.3}, {"member": "Si(NEt2)4 (X = NEt2, diethylamido)", "ωB97M-V": -39.6, "PBE0-D3(BJ)": -45.7, "r²SCAN-D4": -50.5, "ωB97M(2)": -42.6}, {"member": "Si(OMe)4 (X = OMe, methoxo)", "ωB97M-V": 3.5, "PBE0-D3(BJ)": 2.4, "r²SCAN-D4": 2.3, "ωB97M(2)": 3.7, "CCSD(T)": 4.6}, {"member": "Si(OEt)4 (X = OEt, ethoxo)", "ωB97M-V": 6.6, "PBE0-D3(BJ)": 5.4, "r²SCAN-D4": 4.6, "ωB97M(2)": 6.1, "CCSD(T)": 7.5}, {"member": "Si(OiPr)4 (X = OiPr, isopropoxo)", "ωB97M-V": 9.7, "PBE0-D3(BJ)": 8.1, "r²SCAN-D4": 6.9, "ωB97M(2)": 9.5, "CCSD(T)": 10.7}, {"member": "Si(OtBu)4 (X = OtBu, tert-butoxo)", "ωB97M-V": 11.8, "PBE0-D3(BJ)": 8.2, "r²SCAN-D4": 6.3, "ωB97M(2)": 9.0}], "agreement": {"margin": 4.0, "all methods": {"on_each_member's_sign": {"agree": 15, "disagree": 0, "too_close_to_tell": 1}, "on_each_pair's_order": {"agree": 102, "disagree": 3, "too_close_to_tell": 15}}, "PBE0-D3(BJ) against ωB97M-V": {"on_each_member's_sign": {"agree": 15, "disagree": 0, "too_close_to_tell": 1}, "on_each_pair's_order": {"agree": 103, "disagree": 3, "too_close_to_tell": 14}, "mean_difference": 3.84, "mean_absolute_difference_as_percent_of_the_mean_size": 15.7, "mean_absolute_difference_in_changes_between_members_as_percent_of_their_mean_size": 17.9}, "r²SCAN-D4 against ωB97M-V": {"on_each_member's_sign": {"agree": 15, "disagree": 0, "too_close_to_tell": 1}, "on_each_pair's_order": {"agree": 105, "disagree": 1, "too_close_to_tell": 14}, "mean_difference": -2.48, "mean_absolute_difference_as_percent_of_the_mean_size": 9.9, "mean_absolute_difference_in_changes_between_members_as_percent_of_their_mean_size": 10.1}, "ωB97M(2) against ωB97M-V": {"on_each_member's_sign": {"agree": 15, "disagree": 0, "too_close_to_tell": 1}, "on_each_pair's_order": {"agree": 108, "disagree": 0, "too_close_to_tell": 12}, "mean_difference": 0.1, "mean_absolute_difference_as_percent_of_the_mean_size": 4.1, "mean_absolute_difference_in_changes_between_members_as_percent_of_their_mean_size": 5.2}, "CCSD(T) against ωB97M-V": {"on_each_member's_sign": {"agree": 12, "disagree": 0, "too_close_to_tell": 1}, "on_each_pair's_order": {"agree": 71, "disagree": 0, "too_close_to_tell": 7}, "mean_difference": 0.754, "mean_absolute_difference_as_percent_of_the_mean_size": 3.9, "mean_absolute_difference_in_changes_between_members_as_percent_of_their_mean_size": 4.5}}}, {"quantity": "the saddle point's enthalpy over the separate reactants at 298 K, in kJ/mol", "methods_and_checks": ["Single points, in Gaussian bases, on PBE0-D3(BJ) structures, with shared vibrational and spin–orbit terms. CCSD(T) is in a triple-zeta basis, with MP2's correction to quadruple zeta. A member may never have been made. The check that follows covers only the members that are marked as within it. A check on 9 measured activation energies (of β-hydride elimination from alkyls of B, Al and Ga, and of the decay of SiH4, Si2H6 and GeH4) missed its marks, as only 5 gave a saddle in PBE0. With ωB97M-V added for such saddles, 9 of the same cases give one, and ωB97M-V is off by a mean of 10 kJ/mol (6.3%), and most on Si2H6, whose saddle lies under its products. Its changes between like molecules are 83% off, and too few are clear for a verdict. Any complex of the two reactants isn't calculated here. Where a Lewis acid meets a base such as NH3 or H2O, the barrier from their complex can be higher by 100 kJ/mol or more."], "members": [{"member": "SiH4 (X = H)", "ωB97M-V": 153.6, "PBE0-D3(BJ)": 144.1, "r²SCAN-D4": 138.8, "ωB97M(2)": 161.3, "CCSD(T)": 164.4}, {"member": "SiMe4 (X = Me)", "ωB97M-V": 196.9, "PBE0-D3(BJ)": 190.2, "r²SCAN-D4": 181.5, "ωB97M(2)": 204.0, "CCSD(T)": 205.3}, {"member": "SiEt4 (X = Et)", "ωB97M-V": 203.1, "PBE0-D3(BJ)": 197.9, "r²SCAN-D4": 189.1, "ωB97M(2)": 209.7, "CCSD(T)": 210.3}, {"member": "Si(SiH3)4 (X = SiH3, silyl)", "ωB97M-V": 174.4, "PBE0-D3(BJ)": 168.3, "r²SCAN-D4": 164.5, "ωB97M(2)": 185.6, "CCSD(T)": 189.3}, {"member": "SiF4 (X = F)", "ωB97M-V": 92.6, "PBE0-D3(BJ)": 88.5, "r²SCAN-D4": 83.3, "ωB97M(2)": 100.6, "CCSD(T)": 107.0}, {"member": "SiCl4 (X = Cl)", "ωB97M-V": 86.3, "PBE0-D3(BJ)": 81.1, "r²SCAN-D4": 76.5, "ωB97M(2)": 93.2, "CCSD(T)": 95.9}, {"member": "SiBr4 (X = Br)", "ωB97M-V": 77.8, "PBE0-D3(BJ)": 73.7, "r²SCAN-D4": 68.9, "ωB97M(2)": 83.8, "CCSD(T)": 85.8}, {"member": "SiI4 (X = I)", "ωB97M-V": 73.8, "PBE0-D3(BJ)": 71.6, "r²SCAN-D4": 68.0, "ωB97M(2)": 80.1, "CCSD(T)": 82.7}, {"member": "Si(NCO)4 (X = NCO, isocyanato)", "ωB97M-V": 103.3, "PBE0-D3(BJ)": 99.0, "r²SCAN-D4": 94.2, "ωB97M(2)": 106.8, "CCSD(T)": 108.1}, {"member": "Si(NMe2)4 (X = NMe2, dimethylamido)", "ωB97M-V": 100.0, "PBE0-D3(BJ)": 96.3, "r²SCAN-D4": 88.4, "ωB97M(2)": 101.0, "CCSD(T)": 102.3}, {"member": "Si(NEtMe)4 (X = NEtMe, ethylmethylamido)", "ωB97M-V": 105.7, "PBE0-D3(BJ)": 104.3, "r²SCAN-D4": 96.0, "ωB97M(2)": 106.3}, {"member": "Si(NEt2)4 (X = NEt2, diethylamido)", "ωB97M-V": 115.2, "PBE0-D3(BJ)": 111.2, "r²SCAN-D4": 105.2, "ωB97M(2)": 115.5}, {"member": "Si(OMe)4 (X = OMe, methoxo)", "ωB97M-V": 86.7, "PBE0-D3(BJ)": 82.8, "r²SCAN-D4": 76.7, "ωB97M(2)": 90.7, "CCSD(T)": 93.0}, {"member": "Si(OEt)4 (X = OEt, ethoxo)", "ωB97M-V": 83.7, "PBE0-D3(BJ)": 80.7, "r²SCAN-D4": 74.4, "ωB97M(2)": 87.7, "CCSD(T)": 90.1}, {"member": "Si(OiPr)4 (X = OiPr, isopropoxo)", "ωB97M-V": 86.8, "PBE0-D3(BJ)": 83.5, "r²SCAN-D4": 79.6, "ωB97M(2)": 93.1}, {"member": "Si(OtBu)4 (X = OtBu, tert-butoxo)", "ωB97M-V": 125.3, "PBE0-D3(BJ)": 122.2, "r²SCAN-D4": 117.8, "ωB97M(2)": 129.9}], "agreement": {"margin": 4.0, "all methods": {"on_each_member's_sign": {"agree": 16, "disagree": 0}, "on_each_pair's_order": {"agree": 107, "disagree": 1, "too_close_to_tell": 12}}, "PBE0-D3(BJ) against ωB97M-V": {"on_each_member's_sign": {"agree": 16, "disagree": 0}, "on_each_pair's_order": {"agree": 111, "disagree": 0, "too_close_to_tell": 9}, "mean_difference": -4.36, "mean_absolute_difference_as_percent_of_the_mean_size": 3.7, "mean_absolute_difference_in_changes_between_members_as_percent_of_their_mean_size": 4.5}, "r²SCAN-D4 against ωB97M-V": {"on_each_member's_sign": {"agree": 16, "disagree": 0}, "on_each_pair's_order": {"agree": 110, "disagree": 0, "too_close_to_tell": 10}, "mean_difference": -10.1, "mean_absolute_difference_as_percent_of_the_mean_size": 8.7, "mean_absolute_difference_in_changes_between_members_as_percent_of_their_mean_size": 6.3}, "ωB97M(2) against ωB97M-V": {"on_each_member's_sign": {"agree": 16, "disagree": 0}, "on_each_pair's_order": {"agree": 109, "disagree": 0, "too_close_to_tell": 11}, "mean_difference": 5.26, "mean_absolute_difference_as_percent_of_the_mean_size": 4.5, "mean_absolute_difference_in_changes_between_members_as_percent_of_their_mean_size": 7.3}, "CCSD(T) against ωB97M-V": {"on_each_member's_sign": {"agree": 12, "disagree": 0}, "on_each_pair's_order": {"agree": 59, "disagree": 1, "too_close_to_tell": 6}, "mean_difference": 8.5, "mean_absolute_difference_as_percent_of_the_mean_size": 7.1, "mean_absolute_difference_in_changes_between_members_as_percent_of_their_mean_size": 7.9}}}]}